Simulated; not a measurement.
{"formula": "CrV2MoO6", "space_group": "R3", "property": "electronic permittivity and Born charges", "method": {"name": "HSE06 perturbation theory, with the ions held, on the structure from r²SCAN+U (U = 1 eV on Cr, 1 eV on V and 2.7 eV on Mo), in its magnetic order", "program": "our DFT code", "known_error": "In our tests of HSE06 on 15 magnetic insulators, beside four in which it gave no value or didn't finish, the electronic permittivity was typically 6% from the measured one, and no crystal's mean error was much over 10%, except in two compounds of Eu, whose values were 20 and 51% too high, but no tested crystal had a moment on a 4d or 5d metal."}, "notes": ["The indices and the reflectance, at normal incidence, hold well below the gap and above the vibrations, and the polarisability is by Clausius and Mossotti's relation. A single permittivity is a mean over directions, and the single index and the reflectance follow from the mean electronic permittivity. The principal indices are listed lowest first, and the birefringence is their spread.", "Tensors have x along a and y in the plane of a and b, and a Born tensor is that of the atom at its site's listed position, with a row for each direction of the field. An element's sites are numbered in the structure's order.", "The structure's stability wasn't tested in HSE06.", "The remaining notes are on the crystal's structure and ground state.", "In r²SCAN+U, our DFT code puts Mo₂O₃, of which our lists have no measured sample, 0.2 eV per Mo below a mixture of Mo and MoO₂, with the metal at its fitted energy. VASP, whose U acts on other orbitals, puts it 0.1 eV above. So the energy of a reaction in which trivalent Mo changes its valence is unsure by a few tenths of an eV per Mo, which can bear on the energy above the hull.", "The gap in r²SCAN+U may be too narrow, but a U on Mo or W can also open a gap in a crystal that is really a metal.", "r²SCAN+U can choose the wrong magnetic order, or give one to a crystal that really has none."], "caution": "Some of these results are doubtful; see the notes after them.", "structure": {"cell": {"a": 5.084, "c": 14.056}, "sites": [["Cr", "3a", 0, 0, 0], ["V", "3a", 0, 0, 0.1971], ["V", "3a", 0, 0, 0.6958], ["Mo", "3a", 0, 0, 0.4992], ["O", "9b", 0.0176, 0.3495, 0.2661], ["O", "9b", 0.0423, 0.6806, 0.7618]], "relaxed_in": "r²SCAN+U (U = 1 eV on Cr, 1 eV on V and 2.7 eV on Mo)", "starting_structure": "a calculated one from the Alexandria database"}, "values": {"electronic_permittivity": 6.43, "refractive_index": 2.54, "principal_refractive_indices": [2.478, 2.478, 2.648], "birefringence": 0.169, "reflectance_below_the_gap": 0.189, "electronic_polarisability_Å3_per_formula_unit": 16.1, "electronic_permittivity_tensor": [[6.14, 0, 0], [0, 6.14, 0], [0, 0, 7.01]], "born_charges_e": [{"site": "Cr", "mean": 3.42, "tensor": [[3.41, -0.08, 0], [0.08, 3.41, 0], [0, 0, 3.45]]}, {"site": "V1", "mean": 3.69, "tensor": [[3.73, 0.61, 0], [-0.61, 3.73, 0], [0, 0, 3.6]]}, {"site": "V2", "mean": 4.04, "tensor": [[3.53, -0.13, 0], [0.13, 3.53, 0], [0, 0, 5.07]]}, {"site": "Mo", "mean": 3.0, "tensor": [[3.48, -0.16, 0], [0.16, 3.48, 0], [0, 0, 2.02]]}, {"site": "O1", "mean": -2.29, "tensor": [[-2.11, -0.36, 0.71], [-0.15, -2.66, -0.26], [1.02, -0.08, -2.12]]}, {"site": "O2", "mean": -2.42, "tensor": [[-2.53, 0.01, 0.15], [-0.03, -2.14, 0.8], [0.15, 1.37, -2.6]]}]}, "ground_state": {"method": "r²SCAN+U", "program": "our DFT code", "energy_above_hull_meV_per_atom": 15, "magnetic_order": "antiferromagnetic"}, "notes_on_the_results": {"notes": ["Where the gap without exact exchange is narrow or closed, as it is here, HSE06's electronic permittivity can be far off."]}, "run_times": {"this_property": ["Our DFT code, HSE06 single point (20 atoms, 49 k-points, spin-polarised): 5.2 min on 16 vCPUs (Intel Xeon).", "Our DFT code, HSE06 DFPT permittivity and Born charges with their ground state (20 atoms, 49 k-points, further k-points of its own for the field's response, spin-polarised): 6.0 min on 32 vCPUs (Intel Xeon).", "Together these used 4.6 vCPU-hours."]}}